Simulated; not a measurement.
{"formula": "La4Ce3AcN8", "space_group": "R-3m", "property": "Bader charges", "method": {"name": "r²SCAN, with Bader's analysis of the density", "program": "our DFT code", "known_error": "In our tests on over 100 crystals, our DFT code's and VASP's mean charges of an element differed by 0.01 e in the median, and by about 0.3 e at most, in perchlorates, where our DFT code's match a calculation with all the electrons."}, "notes": ["Sites are numbered by element in the order of the structure's list, and are given only where an element's atoms differ by 0.05 e or more.", "A Bader charge is not an oxidation state: in a salt it's usually smaller, and in an alloy it also counts how the atoms share the space.", "Our own script averages the atoms' charges, and gives any maximum of the density on a bond between two like atoms of a non-metal or metalloid to those atoms.", "Electrons between the atoms, as in an electride, count as an atom's unless the density has a maximum there.", "The values leave out spin–orbit coupling.", "The remaining notes are on the crystal's structure and ground state.", "r²SCAN leaves the 4f electron of trivalent Ce at the Fermi level, which can make an insulator a metal. A partly filled 4f shell has several states in r²SCAN, and a calculation can end in one that is up to 0.1 eV per atom above the lowest.", "r²SCAN can give a metal moments that are too large, or that the real one lacks, and can choose the wrong order."], "caution": "The crystal's structure or ground state is in some doubt; see the notes after the results.", "structure": {"cell": {"a": 7.411, "c": 18.164}, "sites": [["La", "3a", 0, 0, 0], ["La", "9e", 0.5, 0, 0], ["Ce", "9d", 0.5, 0, 0.5], ["Ac", "3b", 0, 0, 0.5], ["N", "6c", 0, 0, 0.2455], ["N", "18h", 0.16, 0.84, 0.0867]], "relaxed_in": "r²SCAN", "starting_structure": "a calculated one from the Alexandria database"}, "values": {"mean_charges_e": {"La": 1.74, "Ce": 1.86, "Ac": 1.87, "N": -1.8}, "charges_of_unlike_sites_e": {"La1": 1.78, "La2": 1.72}, "mean_basin_volumes_Å3": {"La": 20.2, "Ce": 18.5, "Ac": 21.8, "N": 16.3}}, "ground_state": {"method": "r²SCAN", "program": "our DFT code", "energy_above_hull_meV_per_atom": 28, "magnetic_order": "antiferromagnetic", "kind_of_order_is_decided_in_this_method": false}, "notes_on_the_results": {"notes": ["The remaining notes are on the crystal's structure and ground state.", "The magnetic order is undecided, since the lowest states are too close to rank with confidence."]}, "run_times": {"this_property": ["Our DFT code, r²SCAN single point with Bader charges (32 atoms, 512 k-points, spin-polarised): 5.1 min on 16 vCPUs (Intel Xeon)."]}}